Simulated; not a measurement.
{"reaction": "Sr(acnac)2 → Sr(acnac) + acnac", "what": "Loss of acnac from bis(4-methylamino-3-penten-2-onato)strontium as a radical, in the gas", "ligands": {"acnac": "4-methylamino-3-penten-2-onato"}, "about": "Each species is calculated as one uncharged molecule in vacuum, in its lowest form found, whatever its form in a real solid, liquid or vapour. Molecules are chosen to fill series, and some have never been made.", "series": ["Loss of acnac from M(acnac)2 as a radical, in the gas", "Loss of X from SrX2 as a radical, in the gas"], "method": {"program": "The DFT code, in Gaussian basis sets, with all electrons and scalar relativity (X2C).", "structures": "Shapes, conformers and spins were searched with the learned potential OrbMol-v2. The lowest few of each spin were then relaxed in PBE0-D3(BJ), which also gave the harmonic vibrations. That used x2c-TZVPPall on C and H, and the energies' basis on other atoms.", "energies": "Single points on those structures, each with a search for lower electronic states, in x2c-TZVPPall (quadruple zeta from K on) with added diffuse functions, and with no counterpoise correction. Open shells are unrestricted, and so is a singlet where that lowers it. Each species has the spin that is lowest in ωB97M-V, which is the main method. ωB97M(2) is a double hybrid.", "CCSD(T)": "On restricted Hartree–Fock orbitals, in x2c-TZVPPall, plus MP2's change on going to x2c-QZVPPall with added diffuse functions. Hf to Hg instead have cc-pwCVTZ-PP and cc-pwCVQZ-PP, with core potentials. The valence is correlated, with any shells just under it, and the rest is frozen. It isn't extrapolated to a complete basis.", "thermal_terms": "An ideal gas at 1 bar, of rigid rotors with PBE0-D3(BJ)'s unscaled harmonic vibrations. The entropy of modes under about 100 cm⁻¹ is damped by Grimme's formula. Only one conformer counts, so entropies and free energies of floppy molecules are rough. All the methods share these terms, and the spin–orbit shift.", "charges_and_bond_orders": "Intrinsic charges and spin populations come from the DFT code's own form of intrinsic atomic orbitals, and bond orders are Wiberg–Mayer indices in similar orbitals.", "spin_orbit_coupling": "Its shift is that of self-consistent two-component PBE0, in a triple-zeta basis with spin–orbit core potentials on heavy atoms. A light degenerate radical has its first-order lowering instead, and a free F, Cl or Br atom has its hydride's shift plus that lowering (an atom's from the DFT code's built-in PBE atom)."}, "check_against_measurements": "This reaction counts as unchecked, as the check had too few cases like it. On 36 measured main-group bond enthalpies (nearly all to H, halogens or alkyls, and none of them to Ga or In), ωB97M-V is off by a mean of 10 kJ/mol (3.1%), and passes the marks that were set beforehand.", "check_of_the_search": "Of 139 random reactions that were searched again, with 2.5 times the effort and other random starts, 0 of 263 species and 2 of 32 saddles came out over 4 kJ/mol lower. The largest fall in a barrier was 41 kJ/mol (13%). The reaction enthalpies moved by a mean of 0.1 kJ/mol (0.04%). That leaves out 1 whose repeat hadn't ended.", "products_less_reactants": {"enthalpy_at_298_K_kJ_per_mol": {"ωB97M-V": 444.0, "PBE0-D3(BJ)": 423.3, "r²SCAN-D4": 421.8, "ωB97M(2)": 434.2, "CCSD(T)": 443.2}, "agreement": "The 5 values agree on its sign. They span 22 kJ/mol, or 5% of ωB97M-V's.", "its_parts_kJ_per_mol": {"ωB97M-V electronic energy": 452.6, "spin–orbit shift": 0.0, "PBE0-D3(BJ) zero-point energy": -7.6, "heating to 298 K": -1.0}, "PBE0-D3(BJ)_entropy_at_298_K_J_per_mol_K": 197, "ωB97M-V_Gibbs_energy_at_1_bar_kJ_per_mol": {"298 K": 385, "500 K": 343, "700 K": 301}, "D3(BJ)_dispersion's_part_of_PBE0's_value_kJ_per_mol": 16.0}, "the_broken_bond_in_PBE0-D3(BJ)": {"ligand": "acnac", "binds": "by 2 of its 2 possible donor atoms", "distances_Å": {"Sr–N": 2.5, "Sr–O": 2.347}, "sum_of_those_bonds'_orders": 0.31, "ligand's_intrinsic_charge_e": -0.91, "ligand's_Bader_charge_e": -0.83, "electronic_energy_to_part_the_unrelaxed_fragments_kJ_per_mol": 484, "their_relaxation_afterwards_kJ_per_mol": {"the rest": -2, "the ligand": -51}}, "ceilings_on_the_rate": {"method": "A rough ceiling, as no path was searched: the equilibrium constant, times the rate at which the two products would rejoin if every collision of hard spheres 5 Å across did so, and at most kT/h. A barrier to rejoining, a change of spin or the need to line up makes the real rate lower, perhaps by powers of ten. It's the forward rate alone, in the high-pressure limit, so a small molecule at a reactor's pressure can be far slower, and a surface far faster. The rates aren't checked against measurements, and an error of 10 kJ/mol changes one 8-fold at 300 °C. The methods share their entropies, whose error can be tenfold too, and isn't in the spread.", "200 °C": {"log10_of_the_rate_per_s": {"ωB97M-V": -28.8, "PBE0-D3(BJ)": -26.5, "r²SCAN-D4": -26.4, "ωB97M(2)": -27.7, "CCSD(T)": -28.7}, "spread_across_methods_in_powers_of_ten": 2.4, "in_ωB97M-V": {"set_by": "the products' parting", "ΔH_kJ_per_mol": 442, "log10_of_the_prefactor_of_exp(−ΔH/RT)_per_s": 20.0}}, "300 °C": {"log10_of_the_rate_per_s": {"ωB97M-V": -20.2, "PBE0-D3(BJ)": -18.4, "r²SCAN-D4": -18.2, "ωB97M(2)": -19.4, "CCSD(T)": -20.2}, "spread_across_methods_in_powers_of_ten": 2.0, "in_ωB97M-V": {"set_by": "the products' parting", "ΔH_kJ_per_mol": 441, "log10_of_the_prefactor_of_exp(−ΔH/RT)_per_s": 19.9}}, "400 °C": {"log10_of_the_rate_per_s": {"ωB97M-V": -14.2, "PBE0-D3(BJ)": -12.6, "r²SCAN-D4": -12.5, "ωB97M(2)": -13.5, "CCSD(T)": -14.2}, "spread_across_methods_in_powers_of_ten": 1.7, "in_ωB97M-V": {"set_by": "the products' parting", "ΔH_kJ_per_mol": 439, "log10_of_the_prefactor_of_exp(−ΔH/RT)_per_s": 19.9}}}, "species": [{"species": "Sr(acnac)2", "name": "bis(4-methylamino-3-penten-2-onato)strontium", "formula": "C12H20N2O2Sr", "spin": "singlet", "starts_relaxed": {"by the learned potential": 32, "by DFT, until clearly higher": 1}, "in_PBE0-D3(BJ)": {"bonds_to_the_centre": [{"ligand": "acnac", "count": 2, "binds": "by 2 of its 2 possible donor atoms", "distances_Å": {"Sr–N": 2.498, "Sr–O": 2.348}, "sum_of_those_bonds'_orders": 0.31, "ligand's_intrinsic_charge_e": -0.91}], "angles_degrees": {"N–Sr–N": [97], "N–Sr–O": [76, 127, 128], "O–Sr–O": [149]}, "centre's_charge_e": {"intrinsic": 1.82, "Bader": 1.66}, "dipole_moment_D": 1.61, "highest_filled_level_eV": -5.54, "orbital_gap_eV": 4.82, "zero_point_energy_kJ_per_mol": 797.8, "entropy_at_298_K_J_per_mol_K": 647, "strongest_harmonic_infrared_bands_[cm⁻¹,km/mol]": [[1433, 286], [1462, 240], [1536, 557], [1565, 1072], [1640, 822]], "atoms_Å": "Sr 0.000 0.000 0.000; C -4.089 -0.384 2.629; C -2.990 0.195 1.777; N -2.012 -0.572 1.367; C -2.013 -1.962 1.771; C -3.111 1.580 1.482; C -2.247 2.396 0.760; C -2.606 3.849 0.599; O -1.160 2.031 0.213; H -4.839 0.364 2.875; H -3.683 -0.785 3.561; H -4.580 -1.215 2.117; H -2.878 -2.518 1.390; H -1.996 -2.092 2.860; H -1.117 -2.458 1.385; H -3.990 2.065 1.884; H -1.801 4.464 1.010; H -2.675 4.085 -0.465; H -3.543 4.113 1.087; C 3.535 -2.315 2.435; C 2.646 -1.848 1.313; N 1.706 -0.969 1.550; C 1.542 -0.487 2.905; C 2.910 -2.428 0.043; C 2.247 -2.228 -1.163; C 2.727 -2.981 -2.375; O 1.252 -1.459 -1.347; H 4.053 -1.471 2.897; H 2.944 -2.789 3.223; H 4.278 -3.028 2.086; H 2.422 0.052 3.278; H 0.698 0.208 2.949; H 1.324 -1.288 3.621; H 3.734 -3.127 0.015; H 3.001 -2.266 -3.154; H 3.577 -3.628 -2.166; H 1.905 -3.583 -2.770"}}, {"species": "Sr(acnac)", "name": "(4-methylamino-3-penten-2-onato)strontium", "formula": "C6H10NOSr", "spin": "doublet", "⟨S²⟩_in_ωB97M-V": 0.75, "starts_relaxed": {"by the learned potential": 24, "by DFT, until clearly higher": 1}, "in_PBE0-D3(BJ)": {"bonds_to_the_centre": [{"ligand": "acnac", "count": 1, "binds": "by 2 of its 2 possible donor atoms", "distances_Å": {"Sr–N": 2.476, "Sr–O": 2.269}, "sum_of_those_bonds'_orders": 0.32, "ligand's_intrinsic_charge_e": -0.96}], "angles_degrees": {"N–Sr–O": [75]}, "centre's_charge_e": {"intrinsic": 0.96, "Bader": 0.85}, "centre's_intrinsic_spin_population": 0.94, "dipole_moment_D": 2.5, "highest_filled_level_eV": -3.22, "orbital_gap_eV": 2.0, "zero_point_energy_kJ_per_mol": 399.1, "entropy_at_298_K_J_per_mol_K": 440, "strongest_harmonic_infrared_bands_[cm⁻¹,km/mol]": [[1460, 118], [1523, 106], [1570, 462], [1642, 402], [3049, 79]], "atoms_Å": "Sr 0.000 0.000 0.000; C 4.826 0.232 0.481; C 3.432 0.475 -0.029; N 2.415 -0.131 0.534; C 2.680 -1.023 1.641; C 3.324 1.375 -1.121; C 2.174 1.776 -1.781; C 2.286 2.744 -2.923; O 0.993 1.384 -1.499; H 5.561 0.801 -0.083; H 4.906 0.509 1.535; H 5.082 -0.829 0.414; H 3.142 -0.518 2.497; H 3.323 -1.868 1.368; H 1.738 -1.453 2.004; H 4.253 1.796 -1.479; H 3.313 3.045 -3.123; H 1.687 3.630 -2.703; H 1.862 2.290 -3.822"}}, {"species": "acnac", "name": "the neutral radical of the 4-methylamino-3-penten-2-onato ligand", "formula": "C6H10NO", "smiles": "C[N]C(C)=CC(C)=O", "spin": "doublet", "⟨S²⟩_in_ωB97M-V": 0.788}], "run_times": ["search over shapes, conformers and spins, with the learned potential OrbMol-v2, 3 runs (18 to 37 atoms): 53 to 341 s each on 4 vCPUs (AMD EPYC, Intel Xeon).", "PBE0-D3(BJ) relaxations and vibrations, in the DFT code (37 atoms): 585 s on 16 vCPUs (AMD EPYC).", "single points in four functionals, with PBE0's charges and bond orders, in the DFT code (37 atoms): 438 s on 16 vCPUs (AMD EPYC).", "PBE0-D3(BJ) relaxations and vibrations, in the DFT code, 2 runs (18 to 19 atoms): 93 to 438 s each on 8 vCPUs (AMD EPYC).", "single points in four functionals, with PBE0's charges and bond orders, in the DFT code, 2 runs (18 to 19 atoms): 47 to 459 s each on 8 vCPUs (AMD EPYC).", "PBE0 single points without and with spin–orbit coupling, in the DFT code (37 atoms): 50 s on 16 vCPUs (AMD EPYC).", "CCSD(T) in a triple-zeta basis, and MP2 in a quadruple-zeta one, in the DFT code, 2 runs (19 to 37 atoms): 65 to 159 s each on one H200.", "PBE0 single points without and with spin–orbit coupling, in the DFT code (19 atoms): 257 s on 8 vCPUs (AMD EPYC).", "PBE0 single points without and with spin–orbit coupling, in the DFT code (18 atoms): 147 s on 4 vCPUs (AMD EPYC).", "CCSD(T) in a triple-zeta basis, and MP2 in a quadruple-zeta one, in the DFT code, in which at least one calculation stopped for want of memory (18 atoms): 170 s on 16 vCPUs (AMD EPYC).", "CCSD(T) in a triple-zeta basis, and MP2 in a quadruple-zeta one, in the DFT code (18 atoms): 730 s on 32 vCPUs (AMD EPYC).", "PBE0-D3(BJ) single points of the two unrelaxed fragments, in the DFT code (19 atoms): 27 s on 16 vCPUs (AMD EPYC)."]}